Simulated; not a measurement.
{"formula": "V4Ge2CN", "space_group": "P-3m1", "property": "orbital make-up of the electronic states", "method": {"name": "r²SCAN, with Löwdin's projections of the states", "program": "our DFT code", "known_error": "In our tests on 61 crystals, our DFT code and VASP agreed within 0.05 eV on a centre and 1 point on a share nine times in ten, but another choice of orbitals often changes a share by 10 to 60% of itself, and typically moves a centre by 0.1 eV, or by 0.3 for an early metal's d and 0.7 for a metal's p."}, "notes": ["Our DFT code projects the states on free atoms' orbitals, made orthogonal by Löwdin's method, and our own script averages over energy, so counts and shares are approximate.", "A shell's centre is the mean energy of the middle 80% of its filled states, over all its element's atoms, and its marks are the means around their 10% and 90% points. Its count includes its share of the bonds, so a formally empty shell has one too.", "What a shell has below the lowest energy that is counted, as in the 2s bands of N, O and F, is left out, so its count can be short.", "Energies are from the Fermi level, and states are counted down to −12 eV, or −17 for Ge 4s. A shell may have gaps between its marks, so its centre is a mean and needn't be a level. Weight in a distant band can pull a mark far out, and the centre too.", "Densities of states are of both spins, and are converged to about 5%, except beside narrow peaks and in dips. Those at the Fermi level are averaged over about 0.1 eV, so beside a steep edge they take in its tail.", "The rest of the states lies in shells that aren't named, such as most elements' outer s, or in no orbital, as between the atoms. Most metals' empty p shells aren't projected on, so their neighbours' counts and shares take in part of that weight."], "caution": "The crystal's structure or ground state is in some doubt; see the notes after the results.", "values": {"filled_shells": {"V 3d": {"electrons_per_atom": 3.8, "centre_eV": -2.72, "lower_mark_eV": -6.6, "upper_mark_eV": -0.4}, "Ge 4s": {"electrons_per_atom": 1.5, "centre_eV": -9.16, "lower_mark_eV": -11.8, "upper_mark_eV": -4.9}, "Ge 4p": {"electrons_per_atom": 2.8, "centre_eV": -3.83, "lower_mark_eV": -8.3, "upper_mark_eV": -1.5}, "C 2p": {"electrons_per_atom": 3.3, "centre_eV": -4.65, "lower_mark_eV": -6.1, "upper_mark_eV": -3.4}, "N 2p": {"electrons_per_atom": 4.1, "centre_eV": -6.41, "lower_mark_eV": -7.5, "upper_mark_eV": -4.9}}, "states_at_the_fermi_level_per_eV_per_atom": 0.6, "mean_states_per_eV_per_atom_in_ranges_from_the_fermi_level": {"−1.5 to 0 eV": 0.51, "−0.3 to 0 eV": 0.6, "0 to 0.3 eV": 0.8, "0 to 1.5 eV": 0.86}, "shares_at_the_fermi_level_percent": {"V 3d": 85, "Ge 4p": 8, "N 2p": 2, "C 2p": 1, "Ge 4s": 1, "the rest": 2}, "states_at_the_fermi_level_per_eV_per_atom_of_its_element": {"V 3d": 1.02, "Ge 4s": 0.028, "Ge 4p": 0.19, "C 2p": 0.07, "N 2p": 0.11}}, "structure": {"cell": {"a": 2.999, "c": 12.129}, "sites": [["V", "2d", "1/3", "2/3", 0.0875], ["V", "2d", "1/3", "2/3", 0.4147], ["Ge", "2d", "1/3", "2/3", 0.7499], ["C", "1a", 0, 0, 0], ["N", "1b", 0, 0, 0.5]], "relaxed_in": "r²SCAN", "starting_structure": "a calculated one, made by putting other elements into a structure from the Materials Project or the Crystallography Open Database and relaxing it with the learned potential PET-OMat"}, "ground_state": {"method": "r²SCAN", "program": "our DFT code", "energy_above_hull_meV_per_atom": 37, "magnetic_order": "antiferromagnetic"}, "notes_on_the_results": {"notes": ["Within 1.5 eV of the Fermi level the density of states, per eV and atom and averaged over about 0.1 eV, is highest (1.40) at +1.45 eV. Within 1.5 eV of the Fermi level it is lowest (0.30) at the lower end of that range.", "The remaining notes are on the crystal's structure and ground state.", "DFT often gives a metal weak moments that the real one lacks, so this one's may not be real."]}, "run_times": {"this_property": ["Our DFT code, r²SCAN single point with density of states (8 atoms, 588 k-points, 3,750-point k-mesh for the density of states, spin-polarised): 61 s on 16 vCPUs (AMD EPYC)."]}}